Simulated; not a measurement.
{"formula": "AlAsO4", "space_group": "I-4", "property": "orbital make-up of the electronic states", "method": {"name": "r²SCAN, with Löwdin's projections of the states", "program": "our DFT code", "known_error": "In our tests on 61 crystals, our DFT code and VASP agreed within 0.05 eV on a centre and 1 point on a share nine times in ten, but another choice of orbitals often changes a share by 10 to 60% of itself, and typically moves a centre by 0.1 eV, or by 0.3 for an early metal's d and 0.7 for a metal's p."}, "notes": ["Our DFT code projects the states on free atoms' orbitals, made orthogonal by Löwdin's method, and our own script averages over energy, so counts and shares are approximate.", "A shell's centre is the mean energy of the middle 80% of its filled states, over all its element's atoms, and its marks are the means around their 10% and 90% points. Its count includes its share of the bonds, so a formally empty shell has one too.", "What a shell has below the lowest energy that is counted, as in the 2s bands of N, O and F, is left out, so its count can be short.", "Energies are from the valence-band top, and states are counted down to −12 eV, or −17 for As 4s. A shell may have gaps between its marks, so its centre is a mean and needn't be a level. Weight in a distant band can pull a mark far out, and the centre too.", "The shares of the highest filled and the lowest empty state are means over any states that are degenerate with them. Those within 0.3 eV can differ, since a flatter band nearby can outweigh that state.", "The remaining notes are on the crystal's structure and ground state.", "A real form can lie above another if it is made at high pressure or temperature. DFT can also misrank two forms, as r²SCAN puts rutile above anatase, and hcp Co above bcc.", "The gap in r²SCAN is typically 20 to 30% too narrow, by our tests."], "caution": "Some of these results are doubtful; see the notes after them.", "values": {"filled_shells": {"Al 3p": {"electrons_per_atom": 0.7, "centre_eV": -3.05, "lower_mark_eV": -6.4, "upper_mark_eV": -0.9}, "As 4s": {"electrons_per_atom": 0.5, "centre_eV": -8.21, "lower_mark_eV": -8.6, "upper_mark_eV": -7.5}, "As 4p": {"electrons_per_atom": 1.2, "centre_eV": -4.33, "lower_mark_eV": -5.4, "upper_mark_eV": -1.8}, "O 2p": {"electrons_per_atom": 5.1, "centre_eV": -1.77, "lower_mark_eV": -5.5, "upper_mark_eV": -0.1}}, "shares_within_0.3_eV_of_the_valence_band_top_percent": {"O 2p": 98, "the rest": 2}, "shares_within_0.3_eV_of_the_conduction_band_bottom_percent": {"As 4s": 25, "O 2p": 16, "Al 3p": 4, "As 4p": 1, "the rest": 54}, "shares_of_the_highest_filled_state_percent": {"O 2p": 97, "Al 3p": 1, "the rest": 2}, "shares_of_the_lowest_empty_state_percent": {"As 4s": 26, "O 2p": 15, "the rest": 60}}, "structure": {"cell": {"a": 5.088, "c": 7.556}, "sites": [["Al", "2a", 0, 0, 0], ["As", "2c", 0, 0.5, 0.25], ["O", "8g", 0.1268, 0.2587, 0.126]], "relaxed_in": "r²SCAN", "starting_structure": "a calculated one from the Materials Project"}, "ground_state": {"method": "r²SCAN", "program": "our DFT code", "energy_above_hull_meV_per_atom": 13, "magnetic_order": "none"}, "notes_on_the_results": {"notes": ["The rest of the states lies in shells that aren't named, such as most elements' outer s, or in no orbital, as between the atoms. At the conduction-band bottom it is so large that the named shells are a poor description.", "The remaining notes are on the crystal's structure and ground state.", "The crystal lies 13 meV per atom above another structure of this formula, a measured one (COD 9008401) in space group P3_221."]}, "run_times": {"this_property": ["Our DFT code, r²SCAN single point with density of states (6 atoms, 7×7×7 k-mesh, 15×15×15 k-mesh for the density of states): 9 s on 16 vCPUs (AMD EPYC)."]}}